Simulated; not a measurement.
{"film": "amorphous In–Ga–Zn oxide (In:Ga:Zn = 2:1:1)", "defect": "an oxygen vacancy", "method": "Plane-wave PAW DFT in VASP 6.6.1, with the potentials In_d, Ga_d_GW, Zn, O and H, at 450 eV, in a periodic amorphous cell of about 72 metal atoms, made self-consistent at the one k-point (¼, ¼, ¼). Each run begins with a rough one in PBEsol, which in a charged cell gives a BRMIX warning, as it starts from neutral atoms. Every run is a single point at a structure that r²SCAN relaxed in our DFT code, in a cell that a learned potential had quenched. A defect's structure is a minimum from a search about one site. It needn't be the lowest there, nor its charge the stable one. The cell has one defect for about 100 O, and a uniform background cancels any charge. Its O are matched to the perfect film's by the least movement, which also names any vacant site, and a distance from the defect is from the nearest of that site and its H. r²SCAN and LAK are meta-GGAs, and HSE06 is a screened hybrid. A shift is a core electron's binding energy, as XPS sees it, less its element's mean in the perfect cell. An initial-state shift has no hole, and is that of the depth of r²SCAN's 1s level, for the metals too. A shift with the hole comes from the cost in total energy of taking an electron from one atom's O 1s, In 3d, Ga 2p or Zn 2p shell and out of the cell, while the valence electrons relax, without spin, and the atoms and the other core electrons are held. That cost less the 1s level's depth is set against its mean over eight O, or two atoms of that metal, drawn at random from the perfect cell, and the difference is added to the initial-state shift. A defect's cell is aligned with the perfect one on the levels of the half of the atoms that lie furthest from the defect. The atoms described are any hydroxyl's O, the nearest metal to any H on metal and, where electrons are trapped, the nearby metal or pair of metals whose spheres gain most s electrons in r²SCAN. Beside an H, those must also match the metals that hold the electrons in our DFT code. If that leaves no O or no metal, the most changed one is added, which is that within 4 Å whose 1s level the defect moves most, up or down. In, Ga and Zn count as bonded to O within 2.65, 2.35 and 2.5 Å, and to H within 2.45, 2.2 and 2.25, and H to O within 1.3.", "film's_making": "The film is modelled by 8 cubic, periodic and stoichiometric cells of 171 atoms, with no surface and no hydrogen of their own. A learned potential cooled each from a melt, at 10 K/ps from 1,900 to 700 K, at no pressure. r²SCAN relaxed the cells to zero pressure, though a cube keeps a shear stress of about 1 GPa, and aged them: it put a vacancy (neutral, and +2) or a proton at each O, or a hydride beside each metal atom, relaxed, undid that and relaxed again, and kept any form that was over 0.04 eV lower with no O–O or metal–metal bond. A wider search can still find lower ones. A sputtered or ALD film isn't made so, and its structure may differ.", "known_errors": "An initial-state shift can have the wrong sign beside a defect: in our first 450 or so defects, r²SCAN's hole added 0.4 to 1.0 eV at a hydroxyl, and took 0.3 to 1.0 eV from a metal with trapped electrons, 0.2 ± 0.1 from a hydride's metal and 0.1 ± 0.2 from an O beside a vacancy. Beside a charged defect that was alone, with no free carriers, the shifts would be roughly 0.2 eV higher for each positive charge and lower for each negative one, which can be 100% of them, and that isn't added. The few drawn atoms leave the zero of the shifts with a hole unsure by about 0.04 eV, or 8% of a shift of 0.5 eV. In five defects' cells, a cutoff of 600 eV or four k-points moved r²SCAN's shifts by at most 0.01 eV, or 2% of their mean size. Between gases, such shifts were within about 5% of those of PySCF with all electrons, though each metal had only two or three gases. No larger cell was tried, and no second code has repeated a film.", "lab_check": "Against hydroxyls' measured O 1s shifts in eight crystalline hydroxides and oxyhydroxides, r²SCAN's were 14% (0.16 eV) off on average, mostly too small, which passes our bar of 25%. LAK's and HSE06's were 12% off. In amorphous InGaZnO₄, ZnGa₂O₄ and ZnAl₂O₄, seven separations of O 1s from a metal's line, less the same in that metal's own oxide, were 92% (0.23 eV) off in r²SCAN, which misses that bar, though the sources themselves scatter by 0.1 to 0.3 eV. The shifts of metal–metal bonds in GaSe and InSe had the right sign and were 33% too small, but are too few for a test. No shift at a vacancy or a hydride was checked.", "series": "XPS shifts: oxygen vacancies in amorphous In–Ga–Zn oxide (In:Ga:Zn = 2:1:1)", "cell": {"name": "cell 3, site 140", "atoms_with_no_defect": "In36 Ga18 Zn18 O99", "side_Å": 13.0, "film's_density_g/cm³": 6.1}, "charge": "+2", "metals_about_the_vacant_site_in_the_perfect_film": "In3Zn", "atoms_within_4_Å_of_the_defect_or_described_below,_by_their_numbers_in_this_cell,_xyz_in_Å": "the vacant site: 0.00 0.00 0.00; O 169: 0.07 0.26 1.90; In 21: 0.49 -1.63 1.21; O 108: -0.62 0.51 -2.07; In 18: -0.06 2.17 -1.10; O 152: 0.04 -2.41 -0.67; Zn 67: 0.24 -1.22 -2.22; O 151: 2.44 -0.94 0.76; In 28: -1.85 1.02 1.80; O 167: -2.98 0.04 0.26; Zn 68: 1.54 1.43 2.22; O 123: -1.40 2.66 0.62; O 159: 1.28 2.81 0.39; Zn 56: 3.06 0.00 -0.77; O 102: 2.25 1.53 -1.75; O 109: -1.67 -2.35 1.65; O 143: 2.08 -1.77 -2.15; Zn 60: -1.03 -3.75 0.11; Ga 39: -1.94 0.29 -3.37", "about_this_form": ["The film doesn't go back once this defect is undone, so its changes include a lasting rearrangement."], "atoms": [{"line": "O 1s of atom 152", "is": "the most changed O within 4 Å", "neighbours_(and_how_many_O_each_metal_has)": "Zn at 1.89 Å (4 O), Zn at 1.96 Å (4 O), In at 2.09 Å (5 O), Zn at 2.19 Å (5 O)", "from_the_defect_Å": 2.5, "in_the_perfect_film": "Ga at 1.81 Å (4 O), Zn at 1.93 Å (4 O), Zn at 1.98 Å (4 O)", "moved_from_there_Å": 1.45, "initial-state_shift_in_r²SCAN_eV": -0.4, "of_which_the_change_from_the_perfect_film_eV": -0.45, "shift_with_the_hole_eV": {"r²SCAN": -0.28, "LAK": -0.33, "HSE06": -0.34}}, {"line": "Zn 2p of atom 68", "is": "the most changed metal within 4 Å", "neighbours": "O at 1.90, 1.91, 2.05 and 2.31 Å; nearest metal Ga at 3.21 Å", "from_the_defect_Å": 3.06, "in_the_perfect_film": "O at 1.95, 1.98, 1.99 and 2.26 Å; nearest metal Ga at 3.10 Å", "moved_from_there_Å": 0.19, "initial-state_shift_in_r²SCAN_eV": 0.08, "of_which_the_change_from_the_perfect_film_eV": -0.24, "shift_with_the_hole_eV": {"r²SCAN": 0.12, "LAK": 0.13, "HSE06": 0.13}}], "other_atoms_within_4_Å": {"columns": "the atom (and its neighbours), its distance from the defect in Å, its initial-state shift in r²SCAN, and the change in that from the perfect film, in eV", "rows": ["O 169 (In2Zn, was In3Zn) 1.92 0.00 -0.19", "In 21 (5 O) 2.09 -0.19 -0.14", "O 108 (InGaZn) 2.22 -0.17 0.10", "In 18 (5 O, was 6 O) 2.43 0.24 0.05", "Zn 67 (4 O) 2.55 -0.43 0.03", "O 151 (InGaZn) 2.72 -0.14 0.02", "In 28 (5 O) 2.78 -0.07 -0.14", "O 167 (In2Ga) 2.99 0.09 0.13", "O 123 (In3Zn) 3.07 0.28 0.13", "O 159 (In2GaZn) 3.11 0.40 0.20", "Zn 56 (5 O) 3.15 -0.03 -0.05", "O 102 (InGa2Zn) 3.24 0.08 -0.10", "O 109 (In3Zn, was In2Zn) 3.32 0.24 0.11", "O 143 (GaZn3) 3.48 -0.42 -0.30", "Zn 60 (4 O) 3.89 -0.19 0.11", "Ga 39 (4 O) 3.90 -0.06 0.18"]}, "initial-state_shifts_in_r²SCAN_of_the_cell's_98_O": {"mean_change_from_the_perfect_film_of_the_10_within_4_Å_eV": -0.04, "greatest_eV": {"here": 0.99, "at_the_same_sites_in_the_perfect_film": 0.96}, "number_over_+0.8_eV": {"here": 2, "at_the_same_sites_in_the_perfect_film": 1}}, "rough_addition_to_the_shifts_beside_the_defect_if_it_were_alone,_with_no_background_or_free_carriers,_as_a_point_charge_in_the_film's_calculated_static_permittivity_eV": 0.37, "mean_seconds_for_one_hole_on_16_vCPUs,_with_the_last_two_starting_from_r²SCAN's_orbitals": {"the start in PBEsol": 442, "r²SCAN": 612, "LAK": 812, "HSE06": 3337}, "run_times": ["r²SCAN ground state, with core levels and field gradients, in VASP, 2 runs (170 to 171 atoms): 619 to 623 s each on 16 vCPUs (AMD EPYC, Intel Xeon).", "single points with a core hole in r²SCAN, then LAK, then HSE06, in VASP, 2 runs (170 atoms): 4,041 to 6,371 s each on 16 vCPUs (AMD EPYC).", "LAK ground state, with core levels and field gradients, in VASP (170 atoms): 804 s on 16 vCPUs (AMD EPYC).", "HSE06 ground state, with core levels and field gradients, in VASP (170 atoms): 2,620 s on 16 vCPUs (Intel Xeon)."]}